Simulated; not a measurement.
{"formula": "Ti2RhPt6", "space_group": "C2/m", "property": "plasma frequency and Fermi velocity", "method": {"name": "r²SCAN", "program": "The DFT code and BoltzTraP2 26.3.1", "known_error": "In our tests on 28 metals, its plasma frequencies missed the measured ones by 13% in the median and were mostly too high, most of all in the magnets Fe and FeSn, at 1.7 and 2.6 times the measured."}, "notes": ["BoltzTraP2 interpolated the bands from 3416 irreducible k-points. The sums over the Fermi surface are at 300 K, without spin–orbit coupling. The plasma frequency is Drude's, unscreened. All electrons are taken to have one mean free path λ, which isn't calculated. Correlations that make electrons heavier are left out."], "values": {"plasma_frequency_eV": 3.68, "rms_fermi_velocity_1e5_m_per_s": 3.3, "resistivity_times_mean_free_path_1e-16_ohm_m2": 12.9, "lowest_plasma_frequency_eV": 3.22, "highest_plasma_frequency_eV": 4.08, "resistivity_times_mean_free_path_along_best_axis_1e-16_ohm_m2": 10.3, "resistivity_times_mean_free_path_along_worst_axis_1e-16_ohm_m2": 16.7}, "structure": {"cell": {"a": 11.869, "b": 3.84, "c": 6.238, "beta": 108.26}, "sites": [["Ti", "4i", 0.4429, 0, 0.6816], ["Rh", "2a", 0, 0, 0], ["Pt", "4i", 0.1027, 0, 0.6655], ["Pt", "4i", 0.2167, 0, 0.3388], ["Pt", "4i", 0.3335, 0, 0.9899]], "relaxed_in": "r²SCAN", "starting_structure": "a calculated one from the Alexandria database"}, "ground_state": {"method": "r²SCAN", "program": "dft", "energy_above_hull_meV_per_atom": 67, "magnetic_order": "none"}, "notes_on_the_results": {"notes": ["The plasma frequency is 4.08 eV at 10° from [10−1], 3.68 along b and 3.22 at 26° from [101], with a root mean square of 3.68. On their own k-mesh, these sums have 0.71 states per eV and atom at the Fermi level.", "The resistivity times λ is 10.3 × 10⁻¹⁶ Ω m² at 13° from [10−1], 13.1 along b and 16.7 at 23° from [101], with a harmonic mean of 12.9."]}, "run_times": {"this_property": ["r²SCAN single point with band energies, 9 runs (9 atoms, 360 k-points): from 11 s (bands at 164 k-points) to 22 s (bands at 1,139 k-points) on 16 vCPUs (AMD EPYC), summing to 2.8 min.", "BoltzTraP2, band interpolation and Boltzmann transport, 3 runs (9 atoms, 5 bands): from 3 s (164 irreducible k-points) to 8 s (1,171 irreducible k-points) on 4 vCPUs, summing to 14 s.", "BoltzTraP2, band interpolation and Boltzmann transport (9 atoms, 5 bands, 3,416 irreducible k-points): 28 s on 32 vCPUs (Intel Xeon).", "Together these used 60 vCPU-minutes."]}}